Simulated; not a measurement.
{"formula": "Na2Cu2Se3", "space_group": "C2/m", "property": "Bader charges", "method": {"name": "r²SCAN, with Bader's analysis of the density", "program": "our DFT code", "known_error": "In our tests on over 100 crystals, our DFT code's and VASP's mean charges of an element differed by 0.01 e in the median, and by about 0.3 e at most, in perchlorates, where our DFT code's match a calculation with all the electrons."}, "notes": ["Sites are numbered by element in the order of the structure's list, and are given only where an element's atoms differ by 0.05 e or more.", "A Bader charge is not an oxidation state: in a salt it's usually smaller, and in an alloy it also counts how the atoms share the space.", "Our own script averages the atoms' charges, and gives any maximum of the density on a bond between two like atoms of a non-metal or metalloid to those atoms.", "Electrons between the atoms, as in an electride, count as an atom's unless the density has a maximum there."], "structure": {"cell": {"a": 15.761, "b": 3.957, "c": 11.275, "beta": 124.85}, "sites": [["Na", "4i", 0.1146, 0, 0.4631], ["Na", "4i", 0.2323, 0, 0.836], ["Cu", "4i", 0.0823, 0, 0.154], ["Cu", "4i", 0.4747, 0, 0.1873], ["Se", "4i", 0.1082, 0, 0.9575], ["Se", "4i", 0.3393, 0, 0.6979], ["Se", "4i", 0.4346, 0, 0.368]], "relaxed_in": "r²SCAN", "starting_structure": "a calculated one from the Alexandria database"}, "values": {"mean_charges_e": {"Na": 0.86, "Cu": 0.42, "Se": -0.85}, "charges_of_unlike_sites_e": {"Se1": -0.88, "Se2": -0.95, "Se3": -0.72}, "mean_basin_volumes_Å3": {"Na": 9.4, "Cu": 14.0, "Se": 32.5}}, "ground_state": {"method": "r²SCAN", "program": "our DFT code", "energy_above_hull_meV_per_atom": 21, "magnetic_order": "none"}, "run_times": {"this_property": ["Our DFT code, r²SCAN single point with Bader charges (14 atoms, 375 k-points): 24 s on 16 vCPUs (Intel Xeon)."]}}